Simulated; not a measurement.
{"formula": "LuSi", "space_group": "Cmcm", "property": "formation and cohesive energy", "units": {"formation energy": "eV per atom", "cohesive energy": "eV per atom"}, "notes": ["These energies are for 0 K, without zero-point motion, and without spin–orbit coupling unless their method names it.", "The starting structure is a calculated one from the Materials Project, with 4 atoms in the primitive cell.", "A method without structure_from relaxed the crystal itself. Its time sums all of its runs on this crystal, with any search of magnetic orders. A method with structure_from starts from that ground state, whose runs its time leaves out, and so does one with relaxed_again_from, which then relaxes the crystal by its own method. Runs on elements and free atoms, which many crystals share, are mostly left out too. Machines differ, so like runs' times can differ severalfold. K-points are counted before symmetry."], "calculated": {"learned potentials": [{"method": "MACE-MPA-0 (a learned potential that was trained on PBE), at its own relaxed structure and not DFT's", "program": "UPET 0.3.1; MACE 0.3.16; ASE 3.30", "values": {"formation energy": -0.809}, "vCPU_hours": 0.59, "longest_run": "The learned potentials MACE-MPA-0, PET-MAD, PET-OMat and PET-OMATPES, relaxation in each (36 atoms): 69 s on 4 vCPUs (AMD EPYC)", "time_is_shared_with": ["PET-MAD", "PET-OMATPES", "PET-OMat"]}, {"method": "PET-MAD (a learned potential that was trained on r²SCAN), at its own relaxed structure and not DFT's", "program": "UPET 0.3.1; MACE 0.3.16; ASE 3.30", "values": {"formation energy": -0.848}, "vCPU_hours": 0.59, "longest_run": "The learned potentials MACE-MPA-0, PET-MAD, PET-OMat and PET-OMATPES, relaxation in each (36 atoms): 69 s on 4 vCPUs (AMD EPYC)", "time_is_shared_with": ["PET-OMATPES", "PET-OMat", "MACE-MPA-0"]}, {"method": "PET-OMat (a learned potential that was trained on PBE), at its own relaxed structure and not DFT's", "program": "UPET 0.3.1; MACE 0.3.16; ASE 3.30", "values": {"formation energy": -0.789}, "vCPU_hours": 0.59, "longest_run": "The learned potentials MACE-MPA-0, PET-MAD, PET-OMat and PET-OMATPES, relaxation in each (36 atoms): 69 s on 4 vCPUs (AMD EPYC)", "time_is_shared_with": ["PET-MAD", "PET-OMATPES", "MACE-MPA-0"]}, {"method": "PET-OMATPES (a learned potential that was trained on r²SCAN), at its own relaxed structure and not DFT's", "program": "UPET 0.3.1; MACE 0.3.16; ASE 3.30", "values": {"formation energy": -0.845}, "vCPU_hours": 0.59, "longest_run": "The learned potentials MACE-MPA-0, PET-MAD, PET-OMat and PET-OMATPES, relaxation in each (36 atoms): 69 s on 4 vCPUs (AMD EPYC)", "time_is_shared_with": ["PET-MAD", "PET-OMat", "MACE-MPA-0"]}], "the local density approximation": [{"method": "LDA", "program": "our DFT code", "notes": ["Its PAW files were made for PBE, and in tests two programs' LDA formation energies typically differed by 0.01 eV per atom, and by 0.02 in oxides."], "values": {"formation energy": -0.875}, "vCPU_hours": 0.071, "longest_run": "Our DFT code, LDA relaxation (4 atoms, 2,816 k-points, 5 steps): 9 s on 16 vCPUs (AMD EPYC)"}], "GGAs": [{"method": "AM05", "program": "VASP 6.6.1", "values": {"formation energy": -0.874}}, {"method": "BLYP", "program": "our DFT code", "values": {"formation energy": -0.619}, "vCPU_hours": 0.17, "longest_run": "Our DFT code, BLYP relaxation (4 atoms, 2,600 k-points, 5 steps): 30 s on 16 vCPUs (AMD EPYC)"}, {"method": "PBE", "program": "VASP 6.6.1", "values": {"formation energy": -0.787}}, {"method": "PBE", "program": "our DFT code", "values": {"formation energy": -0.789}, "vCPU_hours": 0.067, "longest_run": "Our DFT code, PBE single point with band energies (4 atoms, 576 k-points, bands at 428 k-points): 9 s on 4 vCPUs (AMD EPYC)"}, {"method": "PBEsol", "program": "our DFT code", "values": {"formation energy": -0.866}, "vCPU_hours": 0.11, "longest_run": "Our DFT code, PBEsol relaxation (4 atoms, 2,646 k-points, 4 steps): 16 s on 16 vCPUs (Intel Xeon)"}, {"method": "PBEsol", "program": "VASP 6.6.1", "values": {"formation energy": -0.865}}, {"method": "revPBE", "program": "our DFT code", "values": {"formation energy": -0.763}, "vCPU_hours": 0.081, "longest_run": "Our DFT code, revPBE single point with band energies (4 atoms, 576 k-points, bands at 415 k-points): 10 s on 4 vCPUs (AMD EPYC)"}, {"method": "RPBE", "program": "our DFT code", "values": {"formation energy": -0.753}, "vCPU_hours": 0.073, "longest_run": "Our DFT code, RPBE single point with band energies (4 atoms, 576 k-points, bands at 415 k-points): 10 s on 4 vCPUs (AMD EPYC)"}], "GGAs with dispersion forces": [{"method": "BEEF-vdW", "program": "VASP 6.6.1", "values": {"formation energy": -0.752}}, {"method": "optB86b-vdW", "program": "VASP 6.6.1", "values": {"formation energy": -0.817}}, {"method": "optB88-vdW", "program": "VASP 6.6.1", "values": {"formation energy": -0.758}}, {"method": "PBE+D3", "program": "our DFT code", "values": {"formation energy": -0.868}, "vCPU_hours": 0.072, "longest_run": "Our DFT code, PBE+D3 single point with band energies (4 atoms, 576 k-points, bands at 424 k-points): 10 s on 4 vCPUs (AMD EPYC)"}, {"method": "rev-vdW-DF2", "program": "VASP 6.6.1", "values": {"formation energy": -0.801}}, {"method": "revPBE+D3", "program": "our DFT code", "values": {"formation energy": -0.908}, "vCPU_hours": 0.074, "longest_run": "Our DFT code, revPBE+D3 single point with band energies (4 atoms, 576 k-points, bands at 462 k-points): 10 s on 4 vCPUs (AMD EPYC)"}, {"method": "rVV10", "program": "VASP 6.6.1", "values": {"formation energy": -0.693}}, {"method": "vdW-DF-cx", "program": "VASP 6.6.1", "values": {"formation energy": -0.852}}, {"method": "vdW-DF2", "program": "VASP 6.6.1", "values": {"formation energy": -0.532}}, {"method": "vdW-DF3-opt2", "program": "VASP 6.6.1", "values": {"formation energy": -0.806}}, {"method": "BEEF-vdW, with its ensemble's spread", "program": "VASP 6.6.1", "relaxed_again_from": "r²SCAN", "uncertainty_of_the_calculation": {"formation energy": 0.15}, "values": {"formation energy": -0.752}}], "meta-GGAs": [{"method": "LAK", "program": "VASP 6.6.1", "notes": ["Its formation energy is from hcp Lu (space group P6_3/mmc, ferromagnetic in LAK, unlike the real metal) and Si (space group Fd-3m)."], "values": {"formation energy": -0.747}}, {"method": "MS2", "program": "VASP 6.6.1", "values": {"formation energy": -0.747}}, {"method": "OFR2", "program": "VASP 6.6.1", "notes": ["In our tests this functional took one or more elements, which it isn't run on, to energies that seem too low by over 0.1 eV per atom. A compound could do the same."], "values": {"formation energy": -0.825}}, {"method": "r²SCAN", "program": "our DFT code", "notes": ["Its formation energy is from hcp Lu (space group P6_3/mmc, ferromagnetic in r²SCAN, unlike the real metal; the moments lower it by about 25 meV per atom) and Si (space group Fd-3m)."], "values": {"formation energy": -0.848, "cohesive energy": 5.35}, "vCPU_hours": 0.14, "longest_run": "Our DFT code, r²SCAN single point with band energies (4 atoms, 576 k-points, bands at 432 k-points): 17 s on 4 vCPUs (AMD EPYC)"}, {"method": "r²SCAN", "program": "VASP 6.6.1", "notes": ["Its formation energy is from hcp Lu (space group P6_3/mmc, ferromagnetic in r²SCAN, unlike the real metal; the moments lower it by about 25 meV per atom) and Si (space group Fd-3m)."], "values": {"formation energy": -0.84, "cohesive energy": 5.33}}, {"method": "r²SCAN", "program": "ABINIT 10.8.3", "values": {"formation energy": -0.842}}, {"method": "r²SCAN+D3", "program": "our DFT code", "notes": ["Its formation energy is from hcp Lu (space group P6_3/mmc, ferromagnetic in r²SCAN+D3, unlike the real metal; the moments lower it by about 25 meV per atom) and Si (space group Fd-3m)."], "values": {"formation energy": -0.888}, "vCPU_hours": 0.13, "longest_run": "Our DFT code, r²SCAN+D3 relaxation (4 atoms, 2,646 k-points, 5 steps): 18 s on 16 vCPUs (Intel Xeon)"}, {"method": "r²SCAN+D4", "program": "our DFT code", "notes": ["Its formation energy is from hcp Lu (space group P6_3/mmc, ferromagnetic in r²SCAN+D4, unlike the real metal; the moments lower it by about 25 meV per atom) and Si (space group Fd-3m)."], "values": {"formation energy": -0.868}, "vCPU_hours": 0.12, "longest_run": "Our DFT code, r²SCAN+D4 relaxation (4 atoms, 2,646 k-points, 5 steps): 17 s on 16 vCPUs (Intel Xeon)"}, {"method": "r²SCAN+rVV10", "program": "our DFT code", "values": {"formation energy": -0.876, "cohesive energy": 5.58}, "vCPU_hours": 0.32, "longest_run": "Our DFT code, r²SCAN+rVV10 relaxation (4 atoms, 2,646 k-points, 5 steps): 41 s on 16 vCPUs (AMD EPYC)", "notes_on_the_results": {"notes": ["Its formation energy is from hcp Lu (space group P6_3/mmc, ferromagnetic in r²SCAN+rVV10, unlike the real metal; the moments lower it by about 25 meV per atom) and Si (space group Fd-3m)."]}}, {"method": "SCAN", "program": "VASP 6.6.1", "notes": ["Its formation energy is from hcp Lu (space group P6_3/mmc, ferromagnetic in SCAN, unlike the real metal) and Si (space group Fd-3m)."], "values": {"formation energy": -0.817}}], "hybrid functionals": [{"method": "B3LYP", "program": "our DFT code", "values": {"formation energy": -0.684}, "vCPU_hours": 1.1, "longest_run": "Our DFT code, B3LYP relaxation (4 atoms, 288 k-points, 6 steps): 3.5 min on 16 vCPUs (AMD EPYC)", "notes_on_the_results": {"notes": ["Its formation energy is from hcp Lu (space group P6_3/mmc, ferromagnetic in the lowest state that our search found in B3LYP, unlike the real metal) and Si (space group Fd-3m)."]}}, {"method": "HSE06", "program": "our DFT code", "notes": ["Its formation energy is from hcp Lu (space group P6_3/mmc, ferromagnetic in the lowest state that our search found in HSE06, unlike the real metal; the moments lower it by about 45 meV per atom) and Si (space group Fd-3m)."], "values": {"formation energy": -0.829}, "vCPU_hours": 2.6, "longest_run": "Our DFT code, HSE06 relaxation (4 atoms, 288 k-points, 6 steps): 9.2 min on 16 vCPUs (Intel Xeon)"}, {"method": "HSE06", "program": "VASP 6.6.1", "notes": ["Its formation energy is from hcp Lu (space group P6_3/mmc, ferromagnetic in the lowest state that our search found in HSE06, unlike the real metal; the moments lower it by about 45 meV per atom) and Si (space group Fd-3m)."], "values": {"formation energy": -0.82}}, {"method": "HSE06+D3", "program": "our DFT code", "values": {"formation energy": -0.95}, "vCPU_hours": 0.97, "longest_run": "Our DFT code, HSE06+D3 relaxation (4 atoms, 288 k-points, 6 steps): 2.6 min on 16 vCPUs (AMD EPYC)", "notes_on_the_results": {"notes": ["Its formation energy is from hcp Lu (space group P6_3/mmc, ferromagnetic in the lowest state that our search found in HSE06+D3, unlike the real metal; the moments lower it by about 45 meV per atom) and Si (space group Fd-3m)."]}}, {"method": "HSEsol", "program": "our DFT code", "values": {"formation energy": -0.885}, "vCPU_hours": 1.0, "longest_run": "Our DFT code, HSEsol relaxation (4 atoms, 288 k-points, 6 steps): 3.2 min on 16 vCPUs (AMD EPYC)", "notes_on_the_results": {"notes": ["Its formation energy is from hcp Lu (space group P6_3/mmc, ferromagnetic in the lowest state that our search found in HSEsol, unlike the real metal) and Si (space group Fd-3m)."]}}, {"method": "PBE0", "program": "our DFT code", "values": {"formation energy": -0.825}, "vCPU_hours": 1.3, "longest_run": "Our DFT code, PBE0 relaxation (4 atoms, 288 k-points, 5 steps): 4.2 min on 16 vCPUs (Intel Xeon)", "notes_on_the_results": {"notes": ["Its formation energy is from hcp Lu (space group P6_3/mmc, ferromagnetic in the lowest state that our search found in PBE0, unlike the real metal) and Si (space group Fd-3m)."]}}, {"method": "r²SCAN0", "program": "our DFT code", "values": {"formation energy": -0.85}, "vCPU_hours": 0.89, "longest_run": "Our DFT code, r²SCAN0 relaxation (4 atoms, 288 k-points, 4 steps): 2.8 min on 16 vCPUs (AMD EPYC)", "notes_on_the_results": {"notes": ["Its formation energy is from hcp Lu (space group P6_3/mmc, ferromagnetic in the lowest state that our search found in r²SCAN0, unlike the real metal) and Si (space group Fd-3m)."]}}, {"method": "r²SCANh", "program": "our DFT code", "values": {"formation energy": -0.851}, "vCPU_hours": 1.1, "longest_run": "Our DFT code, r²SCANh relaxation (4 atoms, 288 k-points, 4 steps): 3.6 min on 16 vCPUs (Intel Xeon)", "notes_on_the_results": {"notes": ["Its formation energy is from hcp Lu (space group P6_3/mmc, ferromagnetic in the lowest state that our search found in r²SCANh, unlike the real metal) and Si (space group Fd-3m)."]}}], "the RPA": [{"method": "RPA", "program": "VASP 6.6.1", "structure_from": "r²SCAN", "uncertainty_of_the_calculation": {"formation energy": 0.21, "cohesive energy": 0.25}, "notes": ["The RPA's orbitals, r²SCAN's and not PBEsol's, were chosen here partly because they matched measured energies and volumes slightly better, in tests that may have included this crystal."], "values": {"formation energy": -0.69, "cohesive energy": 4.95}}]}, "without_a_value": [{"methods": ["revTPSS in VASP"], "why": "Our set-up doesn't run it."}, {"methods": ["r²SCAN-L in VASP"], "why": "Our set-up doesn't run it."}, {"methods": ["AFQMC on cohesion, on r²SCAN in our DFT code"], "why": "Our set-up doesn't run it: This set-up of AFQMC has no energy for a free atom of Lu."}, {"methods": ["diffusion Monte Carlo on cohesion, on r²SCAN in our DFT code"], "why": "Our set-up doesn't run it: This tool has no energy for a free atom of Lu."}]}